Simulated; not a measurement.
{"formula": "Sr6YGa(BO3)6", "space_group": "R-3", "property": "Bader charges", "method": {"name": "r²SCAN, with Bader's analysis of the density", "program": "our DFT code", "known_error": "In our tests on over 100 crystals, our DFT code's and VASP's mean charges of an element differed by 0.01 e in the median, and by about 0.3 e at most, in perchlorates, where our DFT code's match a calculation with all the electrons."}, "notes": ["Sites are numbered by element in the order of the structure's list, and are given only where an element's atoms differ by 0.05 e or more.", "A Bader charge is not an oxidation state: in a salt it's usually smaller, and in an alloy it also counts how the atoms share the space.", "Our own script averages the atoms' charges, and gives any maximum of the density on a bond between two like atoms of a non-metal or metalloid to those atoms.", "The remaining notes are on the crystal's structure and ground state.", "The gap in r²SCAN is typically 20 to 30% too narrow, by our tests."], "values": {"mean_charges_e": {"Sr": 1.66, "Y": 2.29, "Ga": 2.05, "B": 2.39, "O": -1.59}, "charges_of_unlike_sites_e": {"O1": -1.61, "O2": -1.59, "O3": -1.56}, "mean_basin_volumes_Å3": {"Sr": 16.3, "Y": 12.3, "Ga": 7.0, "B": 1.5, "O": 14.8}}, "structure": {"cell": {"a": 12.19, "c": 9.134}, "sites": [["Sr", "18f", 0.0422, 0.4715, 0.305], ["Y", "3a", 0, 0, 0], ["Ga", "3b", 0, 0, 0.5], ["B", "18f", 0.057, 0.1919, 0.2419], ["O", "18f", 0.0069, 0.2628, 0.1914], ["O", "18f", 0.0324, 0.8714, 0.151], ["O", "18f", 0.0433, 0.1563, 0.3879]], "relaxed_in": "r²SCAN", "starting_structure": "a calculated one from the Materials Cloud three-dimensional crystals database, as copied in the data set Massive Atomic Diversity"}, "ground_state": {"method": "r²SCAN", "program": "our DFT code", "energy_above_hull_meV_per_atom": 0, "magnetic_order": "none"}, "run_times": {"this_property": ["Our DFT code, r²SCAN single point with Bader charges (32 atoms, 100 k-points): 10 s on 16 vCPUs (AMD EPYC)."]}}